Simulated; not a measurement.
{"material": "P4₁32 Ta₃Al₂C(100) on Pm-3n Nb₃Au(100)", "family": "joints between two conductors", "design": {"substrate": "Nb3Au", "film": "Ta3Al2C", "fit": 1}, "method": "One abrupt interface between two stoichiometric slabs in vacuum, at 0 K, with the film strained to the substrate. Indices are on the axes of each space group's standard setting. Each crystal was relaxed beforehand in r²SCAN+rVV10 in VASP. The learned potential PET-MAD ranked its faces and endings, and with D3 chose the arrangement, and but for magnetic metals and some other magnets set the film's thinning and inner displacements and each slab's far face, which DFT holds as they are. r²SCAN+rVV10 in our DFT code (PAW, 480 eV, dipole correction) relaxed up to 6 Å on each side of the interface, and the same atoms of each slab alone, for up to three pairs of endings. The values are those of the pair with the highest work of separation less the cost of its two cuts, which is the potential's less what the bare slabs gain in DFT.", "check_against_measurements": {"summary": "The works were compared with published values for 30 pairs. The 6 pairs of solid elements, whose values rest on estimated surface energies, were 0.27 J/m² off (root mean square), but the 24 of a metal on a carbide, nitride or boride, mostly measured as liquid drops and then raised by 28% (the median by which the solid metals' calculated surface energies exceed their liquids' measured surface tensions), were 1.3 J/m² too high on average, and their differences hardly beat predicting none (1.15 against 1.26 J/m²). The work functions of 41 faces, nearly all of elements, were 0.31 eV off, and 0.11 eV too low on average. Works between other compounds, and the distance, are unchecked. About a fifth of the library was added after this comparison: most of its magnets, ordered alloys and semimetals, every crystal of over 24 atoms, and those with Pr, Nd or a noble gas.", "properties": {"work of separation": {"bar": "missed, with an error in a change of 1.18 J/m², against a bar of 0.45 and 1.44 for predicting no change", "least_change_taken_as_resolved": "1.45 J/m²"}, "contact potential": {"bar": "missed, with an error in a change of 0.41 eV, against a bar of 0.30 and 0.82 for predicting no change", "least_change_taken_as_resolved": "0.45 eV"}}}, "warnings": ["Nothing tests how far the two crystals would react in time, or whether this interface could be grown. Other faces, endings or oxygen contents can give very different values."], "caution": "Some of these results are doubtful; see the notes after them.", "substrate": {"formula": "Nb3Au", "space_group": "Pm-3n", "lattice_lengths_A": [5.203, 5.203, 5.203], "face": "(100)", "cells_in_the_ending": 1, "outer_planes_before_relaxing": "Nb, Nb₂Au at 1.3 Å, Nb at 2.6 Å", "on_the_relaxed_bare_face": "each element's outermost atom lies at a depth of 0.0 Å for Nb and 0.9 Å for Au", "bare_work_function_eV": 3.88}, "film": {"formula": "Ta3Al2C", "space_group": "P4_132", "lattice_lengths_A": [7.043, 7.043, 7.043], "face": "(100)", "cells_in_the_ending": 1, "outer_planes_before_relaxing": "TaC, TaAl at 0.5 Å, TaAl at 1.3 Å, TaC at 1.8 Å", "on_the_relaxed_bare_face": "each element's outermost atom lies at a depth of 0.0 Å for Ta, 0.1 Å for Al and 0.5 Å for C", "note": "The lattice lengths are the unstrained crystal's, and the bare levels the strained film's.", "bare_work_function_eV": 4.07}, "fit": "1 cell of Ta₃Al₂C(100) on 2 of Nb₃Au(100), with [001] along [011], in 54.1 Å² and 82 atoms; the film is strained by +4.5% and +4.5% in the plane and −2.9% along its normal", "values": {"work_of_separation_J_per_m2": 4.78, "shortest_distance_across_A": 2.17, "contact_potential_eV": 0.19}, "standard_errors": {"work_of_separation_J_per_m2": 0.01, "contact_potential_eV": 0.27}, "definitions": {"work_of_separation_J_per_m2": "The energy to part the interface into two relaxed slabs, with the film still strained.", "shortest_distance_across_A": "The shortest distance between an atom of the substrate and one of the film.", "contact_potential_eV": "The film's work function less the substrate's, on the bare faces that join.", "standard_errors": "Rough allowances for tied endings, a field in a slab, charge in r²SCAN's bands or a semimetal's gap on the k-mesh. They aren't statistical, and leave out the method's own error."}, "search": ["the learned potential PET-MAD, with D3's dispersion, relaxed 96 placings of 6 pairs of endings, and has a work of separation of 5.14 J/m² for this one", "Nb₃Au ends, before relaxing and in one cell of its face, in Nb, Nb₂Au at 1.3 Å, Nb at 2.6 Å", "Ta₃Al₂C ends, before relaxing and in one cell of its face, in TaC, TaAl at 0.5 Å, TaAl at 1.3 Å, TaC at 1.8 Å", "Ta₃Al₂C is chiral, and the search may have laid it in either hand"], "other_endings": ["in the same DFT with Nb₃Au ending in Nb₂Au, Nb at 1.3 Å, Nb₂Au at 2.6 Å and Ta₃Al₂C ending in TaAl, TaC at 0.6 Å, TaAl at 1.0 Å, TaAl at 1.8 Å, which ranks 0.06 J/m² behind: contact potential −0.36 eV and work of separation 4.80 J/m², with a bare work function of 4.53 eV for Nb₃Au, a bare work function of 4.17 eV for Ta₃Al₂C and C–Nb nearest across (its joined cell's furthest atom, of Nb, moved 0.50 Å)", "in the same DFT with Ta₃Al₂C ending in TaAl, TaC at 0.6 Å, TaAl at 1.0 Å, TaAl at 1.8 Å, which ranks 0.19 J/m² behind: contact potential +0.29 eV and work of separation 4.66 J/m², with a bare work function of 4.17 eV for Ta₃Al₂C and C–Nb nearest across (its joined cell's furthest atom, of Au, moved 0.82 Å)", "another pair of endings ties with the first, in this ranking or in the potential's alone, so its values could have come first"], "bonding": "shortest distance across 2.17 Å (C–Nb, the film's atom first); contacts within 1.17 times their covalent radii and 0.7 Å of both atoms' shortest: C–Nb 5.5 per nm² at 2.17–2.25 Å, Ta–Nb 16.6 per nm² at 2.68–3.42 Å, Al–Nb 9.2 per nm² at 2.69–2.94 Å, Al–Au 1.8 per nm² at 2.75 Å, Ta–Au 5.5 per nm² at 3.03–3.10 Å", "structure": {"cell_A": [[5.203, 5.203, 0.0], [-5.203, 5.203, 0.0], [0.0, 0.0, 38.4]], "symbols": "Nb Nb Au Nb Nb Nb Au Nb Nb Nb Au Nb Nb Nb Au Nb Nb Nb Au Nb Nb Nb Au Nb Nb Nb Au Nb Nb Nb Au Nb Nb Nb Au Nb Nb Nb Au Nb Al Ta Ta Al Ta C Al Ta Ta Al Ta C Al Ta Ta Al Ta C Al Ta Ta Al Ta C Al Ta Ta Al Ta C Al Ta Ta Al Ta C Al Ta Ta Al Ta C", "substrate_atoms": 40, "positions_from_the_learned_potential_A": [[-3.97, 5.19, 7.42], [-1.24, 5.19, 7.43], [-2.6, 7.79, 7.31], [0.0, 2.59, 8.44], [-2.6, 6.5, 9.86], [2.6, 3.91, 9.85], [0.0, 10.4, 9.93], [-0.0, 2.59, 11.11], [-3.9, 5.2, 12.46], [-1.3, 5.2, 12.46], [2.6, 2.6, 12.46], [-0.02, 2.63, 13.81], [-2.63, 6.46, 14.93], [2.44, 3.95, 14.87], [0.02, 10.38, 14.91], [-0.13, 2.65, 16.88], [-4.09, 5.06, 17.46], [-1.38, 5.29, 17.93], [-2.45, 7.87, 17.18], [1.63, 1.86, 19.29], [1.24, 5.19, 7.42], [3.96, 5.19, 7.43], [2.6, 7.79, 7.31], [0.0, 7.8, 8.44], [2.6, 6.5, 9.86], [-2.61, 3.91, 9.85], [0.0, 5.19, 9.93], [-0.0, 7.8, 11.11], [1.3, 5.2, 12.46], [3.9, 5.2, 12.46], [2.6, 7.8, 12.46], [-0.01, 7.75, 13.75], [2.58, 6.56, 15.09], [-2.5, 3.86, 15.22], [-0.01, 5.18, 15.26], [0.18, 7.73, 16.39], [1.33, 5.08, 18.16], [3.81, 5.17, 17.22], [2.57, 7.76, 18.13], [-0.39, 7.95, 19.07], [-0.27, 2.44, 31.09], [-4.48, 5.08, 30.82], [-2.47, 7.84, 30.33], [0.72, 7.34, 30.33], [3.34, 5.74, 29.66], [-2.7, 5.79, 29.91], [0.63, 4.54, 29.62], [-2.29, 3.7, 29.33], [0.77, 1.51, 28.63], [-0.2, 8.98, 28.53], [-1.42, 6.27, 28.16], [-1.4, 1.96, 28.16], [2.46, 3.77, 27.8], [1.61, 6.73, 27.62], [-0.54, 3.64, 27.02], [-3.45, 4.52, 26.82], [4.22, 5.8, 26.43], [-0.06, 5.8, 26.45], [1.77, 1.87, 26.05], [-0.51, 7.97, 25.89], [1.62, 4.9, 25.3], [2.51, 7.83, 25.1], [-1.42, 5.35, 24.75], [3.78, 4.45, 24.73], [-0.15, 2.63, 24.4], [-4.45, 4.89, 24.18], [-2.32, 7.96, 23.6], [0.62, 7.07, 23.39], [3.31, 5.78, 23.01], [-2.77, 5.79, 23.02], [0.63, 4.5, 22.66], [-2.3, 3.61, 22.5], [0.74, 1.55, 21.91], [-0.12, 8.95, 21.69], [-1.43, 6.22, 21.32], [-1.46, 1.97, 21.32], [2.55, 3.83, 20.86], [1.6, 6.69, 20.76], [-0.5, 3.62, 20.13], [-3.38, 4.4, 20.0], [4.33, 5.8, 19.76], [-0.07, 5.79, 19.65]], "relaxed_positions_A": [[-3.97, 5.19, 7.42], [-1.24, 5.19, 7.43], [-2.6, 7.79, 7.31], [0.0, 2.59, 8.44], [-2.6, 6.5, 9.86], [2.6, 3.91, 9.85], [0.0, 10.4, 9.93], [-0.0, 2.59, 11.11], [-3.9, 5.2, 12.46], [-1.3, 5.2, 12.46], [2.6, 2.6, 12.46], [-0.01, 2.66, 13.78], [-2.63, 6.45, 14.93], [2.49, 3.94, 14.88], [-0.0, 10.41, 14.93], [-0.19, 2.68, 16.91], [-4.11, 5.07, 17.48], [-1.39, 5.32, 17.9], [-2.52, 7.89, 17.2], [1.53, 1.9, 19.32], [1.24, 5.19, 7.42], [3.96, 5.19, 7.43], [2.6, 7.79, 7.31], [0.0, 7.8, 8.44], [2.6, 6.5, 9.86], [-2.61, 3.91, 9.85], [0.0, 5.19, 9.93], [-0.0, 7.8, 11.11], [1.3, 5.2, 12.46], [3.9, 5.2, 12.46], [2.6, 7.8, 12.46], [0.01, 7.78, 13.72], [2.57, 6.57, 15.12], [-2.51, 3.85, 15.21], [0.01, 5.21, 15.26], [0.11, 7.81, 16.38], [1.23, 5.13, 18.2], [3.75, 5.21, 17.25], [2.51, 7.79, 18.14], [-0.5, 7.99, 19.12], [-0.36, 2.48, 31.15], [-4.57, 5.13, 30.88], [-2.56, 7.88, 30.39], [0.63, 7.39, 30.39], [3.25, 5.79, 29.72], [-2.79, 5.83, 29.97], [0.54, 4.58, 29.68], [-2.38, 3.74, 29.39], [0.68, 1.56, 28.69], [-0.29, 9.02, 28.59], [-1.51, 6.32, 28.22], [-1.49, 2.01, 28.22], [2.37, 3.81, 27.86], [1.52, 6.77, 27.68], [-0.63, 3.69, 27.08], [-3.53, 4.56, 26.88], [4.13, 5.85, 26.49], [-0.15, 5.85, 26.52], [1.68, 1.92, 26.11], [-0.59, 8.02, 25.95], [1.53, 4.94, 25.36], [2.42, 7.88, 25.16], [-1.5, 5.41, 24.8], [3.7, 4.49, 24.79], [-0.23, 2.69, 24.45], [-4.54, 4.93, 24.24], [-2.4, 8.02, 23.65], [0.53, 7.12, 23.43], [3.24, 5.83, 23.08], [-2.86, 5.84, 23.08], [0.54, 4.55, 22.71], [-2.38, 3.66, 22.56], [0.66, 1.58, 21.97], [-0.22, 9.0, 21.75], [-1.54, 6.28, 21.35], [-1.53, 2.03, 21.38], [2.45, 3.88, 20.89], [1.54, 6.75, 20.81], [-0.59, 3.65, 20.16], [-3.45, 4.42, 20.04], [4.26, 5.88, 19.8], [-0.16, 5.85, 19.7]], "largest_force_eV_per_A": 0.062}, "notes_on_the_results": {"warnings": ["The joined cell has rearranged, moving an atom of Nb in Nb₃Au by 1.7 Å, and another search could end elsewhere."]}, "run_times": ["structure search with the learned potential PET-MAD and D3 (82 atoms): 338 s on 16 vCPUs (AMD EPYC).", "r²SCAN+rVV10 relaxation of a slab in our DFT code, 7 runs (40 to 82 atoms): 23 to 308 s each on 16 vCPUs (AMD EPYC, Intel Xeon).", "r²SCAN+rVV10 single point of a slab in our DFT code, 7 runs (40 to 82 atoms): 22 to 239 s each on 16 vCPUs (AMD EPYC, Intel Xeon)."]}